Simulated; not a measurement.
{"formula": "CuCo5Te8", "space_group": "F-43m", "property": "band gap", "method": {"name": "HSE06, without phonons or spin–orbit coupling", "program": "dft", "known_error": "In our tests HSE06 left no gap in two magnets that are measured to have one of about 1 eV or more."}, "notes": ["The calculation keeps the crystal's symmetry, so it could miss a gap that needs orbitals or charges to order, or atoms to pair.", "The remaining notes are on the crystal's structure and ground state.", "r²SCAN can give a metal moments that are too large, or that the real one lacks, and can choose the wrong order.", "r²SCAN puts the magnetic metals Cr, Fe and Co too low in energy beside many of their compounds, so this crystal's energy above the hull may be too high."], "structure": {"cell": {"a": 10.702}, "sites": [["Cu", "4a", 0, 0, 0], ["Co", "4c", 0.25, 0.25, 0.25], ["Co", "16e", 0.6255, 0.6255, 0.6255], ["Te", "16e", 0.386, 0.386, 0.386], ["Te", "16e", 0.8625, 0.8625, 0.8625]], "relaxed_in": "r²SCAN", "starting_structure": "a calculated one, made by putting other elements into a structure from the Materials Project or the Crystallography Open Database and relaxing it with the learned potential PET-OMat"}, "values": {"band_gap_eV": 0.0}, "ground_state": {"method": "r²SCAN", "program": "dft", "energy_above_hull_meV_per_atom": 28, "band_gap_eV": 0.0, "band_gap_with_spin_orbit_eV": 0.0, "magnetic_order": "ferromagnetic"}, "notes_on_the_results": {"notes": ["It isn't counted as a half-metal in HSE06: the minority spin has a gap of 0.92 eV, but the Fermi level lies at or beyond its lower edge."]}, "run_times": {"this_property": ["HSE06 single point with band energies (14 atoms, 4×4×4 k-mesh, bands at 3 k-points, spin-polarised): 2.3 min on 16 vCPUs (AMD EPYC).", "HSE06 single point with band energies (14 atoms, 4×4×4 k-mesh, bands at 3 k-points, spin-polarised): 2.2 min on 32 vCPUs (AMD EPYC).", "PBEsol+U single point, 6 runs (14 atoms, 2×2×2 k-mesh, spin-polarised): 4 to 14 s each on 4 vCPUs, summing to 56 s.", "PBEsol+U search for the lowest filling of the orbitals (14 atoms, 2×2×2 k-mesh, spin-polarised, light settings): 17 min on 4 vCPUs (AMD EPYC 7R43).", "Together these used 3.0 vCPU-hours."]}}